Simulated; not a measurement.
{"formula": "Cs2W3O9(TeO3)", "space_group": "P6_3", "property": "the electronic and static permittivities, Born charges and optical vibrations at Γ", "method": {"name": "the dielectric response, starting from the crystal as relaxed in B3LYP", "program": "our DFT code", "run_in": "B3LYP", "by_quantity": ["birefringence: B3LYP, of the electrons alone, at long wavelengths; in size", "refractive index: B3LYP, of the electrons alone, at long wavelengths"], "in_general": "Perturbation theory gives the electronic permittivity and, except in most magnets, the Born charges. Where it can't take the ground state's functional, another stands in. Harmonic vibrations give the ions' part. Against measurements, r²SCAN's electronic permittivity was typically 5% off (HSE06's 2%), at worst 31% high or 66% low, and the top frequency 3%. Across 120 crystals, r²SCAN's static permittivity was typically 4% off below 20, and 21% above. Our DFT code gives the electrons' response and force constants. A repeat uses VASP. Our own scripts take slopes where runs give only forces or Berry phases, impose symmetry and sum rules, find the modes, and apply Gonze and Lee's formulas.", "caveats": ["Those differ slightly, which adds to the error of any difference between the runs, and can by itself fail a check."]}, "caution": "Some of these results are doubtful; see the notes after them.", "structure": {"cell": {"a": 7.392, "c": 13.063}, "sites": [["Cs", "2b", "1/3", "2/3", 0], ["Cs", "2b", "1/3", "2/3", 0.3716], ["W", "6c", 0.1453, 0.3377, 0.6731], ["Te", "2a", 0, 0, 0.4455], ["O", "6c", 0.0905, 0.548, 0.6387], ["O", "6c", 0.1214, 0.2467, 0.179], ["O", "6c", 0.129, 0.8676, 0.5126], ["O", "6c", 0.1889, 0.3824, 0.8039]], "relaxed_in": "B3LYP", "starting_structure": "a measured one from the Crystallography Open Database"}, "values": {"electronic_permittivity": 3.7, "static_permittivity": 19.8, "refractive_index": 1.924, "birefringence": 0.155, "lowest_optical_vibration_at_Γ_in_cm⁻¹": 21, "highest_vibration_at_Γ_without_the_longitudinal_shift_in_cm⁻¹": 972, "highest_vibration_at_Γ_with_the_longitudinal_shift_in_cm⁻¹": 972}, "notes_on_the_results": {"notes": ["Our DFT code calculated the response to a field and the vibrations at Γ by perturbation theory in B3LYP, for the relaxed crystal. The field's k-mesh was a little too coarse. So the response is corrected by two thirds of the change that r²SCAN shows from that mesh to a converged one, since HSE06's electronic permittivity changed by about that share in our tests. Uncorrected, its mean is 3.65.", "Electronic permittivity ε∞, with the ions held: 3.90 in the plane of a and b and 3.31 along c, with a mean of 3.70. Well below the gap and above the vibrations, the mean gives a refractive index of 1.924, and the birefringence is 0.155, with the lower index for a field along c.", "Born charges in e, as means over directions, with their range over an element's sites: Cs +1.40 to +1.45, W +7.25, Te +3.35, O −2.86 to −1.76.", "Static permittivity, with the ions free and the cell held: 24.8 in the plane of a and b and 9.69 along c, with a mean of 19.8. Of the 16.1 that the ions add to the mean, 2.69 comes from the vibration at 181 cm⁻¹ (kinetic energy 59% O and 38% W), 2.31 from that at 221 cm⁻¹ (86% O) and 2.03 from that at 93 cm⁻¹ (48% W, 32% Te and 18% O). The lowest vibration that adds 0.1 or more is at 41 cm⁻¹ (83% Cs and 12% W), and adds 1.36. The polar vibrations' mean frequency, weighted by what each adds and taken over inverse squares, is 90 cm⁻¹.", "Optical vibrations at Γ, without the longitudinal shift, run from 21 to 972 cm⁻¹, and number 105. The lowest one's kinetic energy is 42% Cs, 37% W and 14% O, and the highest one's 98% O. With the field that a long polar wave brings, the highest frequency in any direction is 972 cm⁻¹."], "on_the_method": {"caveats": ["Our DFT code calculated the response to a field and the vibrations at Γ by perturbation theory in B3LYP, for the relaxed crystal. The field's k-mesh was a little too coarse. So the response is corrected by two thirds of the change that r²SCAN shows from that mesh to a converged one, since HSE06's electronic permittivity changed by about that share in our tests."]}}, "run_times": {"this_calculation": ["Our DFT code, B3LYP DFPT Γ-point phonons with their ground state (36 atoms, 18 k-points): 92 min on 32 vCPUs (AMD EPYC).", "Our DFT code, B3LYP single point (36 atoms, 2×2×2 k-mesh): 59 s on 16 vCPUs (Intel Xeon).", "Our DFT code, B3LYP DFPT permittivity and Born charges with their ground state (36 atoms, 2×2×2 k-mesh): 14 min on 32 vCPUs (AMD EPYC).", "Our DFT code, r²SCAN DFPT permittivity and Born charges with their ground state (36 atoms, 2×2×2 k-mesh): 4.1 min on 16 vCPUs (Intel Xeon).", "Our DFT code, r²SCAN DFPT permittivity and Born charges with their ground state (36 atoms, 18 k-points, 18-point k-mesh for the density and further k-points of its own for the field's response): 33 s on 16 vCPUs (AMD EPYC).", "Together these used 58 vCPU-hours."]}}